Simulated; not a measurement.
{"molecule": "Co(OH)2", "what": "The cross section and rate for the ionisation of dihydroxocobalt by electrons, with its polarisability, in the gas", "formula": "H2CoO2", "ligands": {"OH": "hydroxo"}, "about": "Each species is calculated as one molecule in vacuum, in its lowest form found. Molecules are chosen to fill series, and some have never been made.", "series": ["The ions of M(OH)2, in the gas", "The ions of Co(OH)X, in the gas", "The ions of CoX2, in the gas", "The ions of Co(EtCp)₂₋ₙ(OH)ₙ, in the gas", "The ions of CoF₂₋ₙ(OH)ₙ, in the gas", "The ions of CoCl₂₋ₙ(OH)ₙ, in the gas"], "method": {"structure": "The lowest form found of the neutral, a quartet, from starts that the learned potential OrbMol-v2 proposed. It was relaxed in ωB97X-D3(BJ), in PySCF.", "cross_section": "The binary-encounter-Bethe (BEB) model of Kim and Rudd (Phys. Rev. A 50, 3954), a formula with no fitted constant, on the binding and kinetic energies of Hartree–Fock orbitals from PySCF 2.15.1. Those are in def2-TZVP. The level with the largest share (35%) of the orbital that ωB97X-D3(BJ)'s ion lacks is moved to ωB97M-V's vertical ionisation energy, as is any that lies above that, and the others keep Hartree–Fock's energies, which are often too deep. The rates depend strongly on those levels, so they're rougher than the peak. It's the total over all the ions that a collision gives, but leaves out excitation followed by autoionisation. Orbitals of like energies are listed together. Atoms beyond Ne have that basis uncontracted, and SBKJC core potentials, after Huo and Kim (Chem. Phys. Lett. 319, 576). Ionisation from those cores is left out.", "on_G₀W₀'s_levels": "The same sum, on ωB97X-D3(BJ)'s orbitals in that basis, with their binding energies from PySCF's G₀W₀ (density-fitted, by analytic continuation), and with no level moved. Each estimates a band of the photoelectron spectrum, without spin–orbit coupling, though beyond about 20 eV a real band often breaks up into satellites. Levels that DFT puts deeper than 40 eV only keep DFT's energies, and are marked so. A level's make-up is Löwdin's, in the free atoms' orbitals. Each spin has levels of its own, which only roughly stand for the ion's multiplets.", "dipole_and_polarisability": "ωB97M-V without its VV10 term, in PySCF, with all electrons in x2c-TZVPPall and diffuse functions. The polarisability is the electronic part alone, from the dipole in small static fields."}, "checks_against_measurements": ["On 1 measured peak cross section of a transition metal's compound, BEB on Hartree–Fock's levels is off by 0.30 Å² (2.0%), but that is too few to judge. BEB on G₀W₀'s levels is off by 9.7%.", "The rates, and the cross sections away from the peak, aren't checked.", "On 23 measured first photoelectron bands of transition metals' compounds (mostly closed shells), G₀W₀ is off by a mean of 0.25 eV (2.6%) and at most 0.7 eV, which passes the limit of 5% that was set beforehand. Their deeper levels aren't checked.", "On 16 measured polarisabilities (of hydrides, halides, three metallocenes and OsO4), ωB97M-V is off by a mean of 0.31 Å³ (3.6%), which passes the limit of 6% that was set beforehand, as do its trends. It had no case like this one, so this counts as unchecked."], "doubts": ["Some of these results are doubtful; see the notes after them."], "vertical_ionisation_energy_eV": {"ωB97M-V": 9.87, "PBE0-D3(BJ)": 9.52, "r²SCAN-D4": 9.2, "B2GP-PLYP-D3(BJ)": 9.76, "CCSD(T)": 9.82}, "Hartree–Fock_orbitals_[binding_eV,kinetic_eV,electrons]": [[12.0, 78.2, 1], [12.3, 74.7, 2], [12.5, 56.0, 1], [12.8, 58.3, 3], [12.8, 105.7, 1], [14.7, 141.0, 1, "moved to the ionisation energy"], [15.1, 126.7, 1], [15.5, 195.4, 1], [16.9, 54.0, 2], [18.1, 219.0, 1], [18.5, 77.4, 1], [18.6, 206.1, 1], [19.9, 214.0, 2], [20.4, 143.7, 1], [34.3, 73.7, 4], [77.4, 113.8, 3], [87.1, 116.2, 3], [121.3, 60.1, 1], [129.6, 60.9, 1], [557.9, 794.4, 4]], "BEB_cross_section_Å²": {"10 eV": 0.0027, "12 eV": 0.0499, "15 eV": 0.597, "20 eV": 1.79, "30 eV": 3.75, "50 eV": 5.69, "70 eV": 6.43, "100 eV": 6.71, "200 eV": 6.04, "500 eV": 4.02, "1000 eV": 2.58}, "its_peak": {"eV": 103, "Å²": 6.71}, "BEB_rate_coefficient_for_Maxwellian_electrons_m³_per_s": {"kT = 2 eV": {"value": 8.1e-17, "with_the_methods'_highest_and_lowest_ionisation_energies": [8.1e-17, 9.3e-17]}, "kT = 3 eV": {"value": 8.2e-16, "with_the_methods'_highest_and_lowest_ionisation_energies": [8.2e-16, 8.8e-16]}, "kT = 5 eV": {"value": 6.3e-15, "with_the_methods'_highest_and_lowest_ionisation_energies": [6.3e-15, 6.5e-15]}, "kT = 10 eV": {"value": 3.7e-14, "with_the_methods'_highest_and_lowest_ionisation_energies": [3.7e-14, 3.8e-14]}}, "on_G₀W₀'s_levels": {"G₀W₀_levels_[binding_eV,kinetic_eV,electrons,make-up]": [[9.9, 167.3, 1, "71% Co 3d, 20% Co 4s"], [10.6, 103.5, 1, "85% O 2p"], [11.0, 98.4, 1, "64% O 2p, 21% Co 3d"], [11.2, 56.6, 1, "98% O 2p"], [11.5, 60.2, 1, "97% O 2p"], [11.5, 175.2, 1, "76% Co 3d, 23% O 2p"], [11.7, 86.1, 1, "74% O 2p, 26% Co 3d"], [11.9, 59.8, 2, "98% O 2p"], [11.9, 169.4, 1, "61% Co 3d, 22% O 2p"], [12.4, 92.4, 1, "69% O 2p, 27% Co 3d"], [13.5, 221.8, 1, "100% Co 3d"], [14.4, 224.4, 1, "99% Co 3d"], [14.8, 186.5, 2, "82% Co 3d"], [16.1, 56.8, 2, "78% O 2p"], [17.3, 71.3, 1, "64% O 2p"], [17.7, 86.4, 1, "58% O 2p, 26% Co 3d"], [30.1, 74.8, 4, "77% O 2s"], [68.6, 113.9, 3, "100% Co 3p", "DFT's"], [72.9, 115.6, 3, "100% Co 3p", "DFT's"], [106.9, 60.0, 1, "99% Co 3s", "DFT's"], [110.9, 60.6, 1, "99% Co 3s", "DFT's"], [522.3, 793.9, 4, "100% O 1s", "DFT's"]], "BEB_cross_section_Å²": {"10 eV": 0.00264, "12 eV": 0.164, "15 eV": 0.985, "20 eV": 2.48, "30 eV": 4.65, "50 eV": 6.81, "70 eV": 7.59, "100 eV": 7.87, "200 eV": 7.06, "500 eV": 4.68, "1000 eV": 3.0}, "its_peak": {"eV": 100, "Å²": 7.87}, "BEB_rate_coefficient_for_Maxwellian_electrons_m³_per_s": {"kT = 2 eV": 1.4e-16, "kT = 3 eV": 1.3e-15, "kT = 5 eV": 8.8e-15, "kT = 10 eV": 4.8e-14}, "agreement": "Its first level, at 9.86 eV, is within 1% of ωB97M-V's vertical ionisation energy. Its peak is 17% above that on Hartree–Fock's levels, and its rate at kT = 3 eV is 54% above theirs."}, "in_ωB97M-V": {"dipole_moment_D": 0.01, "mean_polarisability_Å³": 5.4}, "atoms_in_ωB97X-D3(BJ)_Å": "Co 0.000 0.000 0.000; O 0.096 0.187 -1.744; H 0.840 0.184 -2.343; O -0.095 -0.185 1.744; H -0.838 -0.176 2.344", "notes_on_the_results": {"doubts": ["Hartree–Fock settled in another electronic state than DFT's, so the sum on its levels is rougher than usual."]}, "run_times": ["ωB97X-D3(BJ) relaxations of a neutral species, with its vibrations, and its single points in four functionals and with spin–orbit coupling, and its ions at that structure, its Hartree–Fock orbitals and its dipole in small fields, in PySCF (5 atoms): 890 s on 4 vCPUs (AMD EPYC).", "ωB97X-D3(BJ) single points of a neutral and its cation, with the neutral's Hartree–Fock orbitals and G0W0 levels, in PySCF (5 atoms): 56 s on 4 vCPUs (AMD EPYC)."]}